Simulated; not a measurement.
{"formula": "Rh3Ga5", "space_group": "P-1", "property": "plasma frequency and Fermi velocity", "method": {"name": "r²SCAN", "program": "The DFT code and BoltzTraP2 26.3.1", "known_error": "In our tests on 28 metals, its plasma frequencies missed the measured ones by 13% in the median and were mostly too high, most of all in the magnets Fe and FeSn, at 1.7 and 2.6 times the measured."}, "notes": ["BoltzTraP2 interpolated the bands from 469 irreducible k-points. The sums over the Fermi surface are at 300 K, without spin–orbit coupling. The plasma frequency is Drude's, unscreened. All electrons are taken to have one mean free path λ, which isn't calculated. Correlations that make electrons heavier are left out."], "caution": "The crystal's structure or ground state is in some doubt; see the notes after the results.", "values": {"plasma_frequency_eV": 1.84, "rms_fermi_velocity_1e5_m_per_s": 2.84, "resistivity_times_mean_free_path_1e-16_ohm_m2": 47.5, "lowest_plasma_frequency_eV": 1.62, "highest_plasma_frequency_eV": 2.04, "resistivity_times_mean_free_path_along_best_axis_1e-16_ohm_m2": 40.4, "resistivity_times_mean_free_path_along_worst_axis_1e-16_ohm_m2": 59.7}, "structure": {"cell": {"a": 4.967, "b": 6.655, "c": 7.898, "alpha": 100.95, "beta": 104.69, "gamma": 101.42}, "sites": [["Rh", "2i", 0.0452, 0.3042, 0.4224], ["Rh", "2i", 0.1355, 0.3271, 0.0499], ["Rh", "2i", 0.3486, 0.0136, 0.2244], ["Ga", "2i", 0.0503, 0.6402, 0.2727], ["Ga", "2i", 0.1809, 0.9737, 0.8726], ["Ga", "2i", 0.273, 0.0392, 0.5355], ["Ga", "2i", 0.4149, 0.6781, 0.0478], ["Ga", "2i", 0.4595, 0.5948, 0.6524]], "relaxed_in": "r²SCAN", "starting_structure": "a calculated one from the Materials Project"}, "ground_state": {"method": "r²SCAN", "program": "dft", "energy_above_hull_meV_per_atom": 0, "magnetic_order": "none"}, "notes_on_the_results": {"notes": ["The plasma frequency is 2.04 eV at 23° from the normal to the bc plane, 1.84 at 13° from c and 1.62 at 12° from [1−10], with a root mean square of 1.84. On their own k-mesh, these sums have 0.24 states per eV and atom at the Fermi level.", "The resistivity times λ is 40.4 × 10⁻¹⁶ Ω m² at 25° from [101], 46.3 at 7° from [10−1] and 59.7 at 4° from b, with a harmonic mean of 47.5.", "The remaining notes are on the crystal's structure and ground state.", "Learned potentials relaxed some other structures of this formula and put them higher, and DFT didn't calculate them, so one may still be lower."]}, "run_times": {"this_property": ["r²SCAN single point with band energies, 3 runs (16 atoms, 216 k-points): from 28 s (bands at 182 k-points) to 38 s (bands at 469 k-points) on 16 vCPUs (AMD EPYC), summing to 1.7 min.", "BoltzTraP2, band interpolation and Boltzmann transport, 2 runs (16 atoms, 5 bands): 2 s (182 irreducible k-points) and 4 s (469 irreducible k-points) on 4 vCPUs.", "Together these used 27 vCPU-minutes."]}}